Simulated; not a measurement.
{"formula": "In4GeS4", "space_group": "Pa-3", "property": "electronic permittivity and Born charges", "method": {"name": "HSE06 perturbation theory, with the ions held, on the structure from r²SCAN", "program": "dft", "known_error": "In our tests of HSE06 on 19 crystals without moments, the electronic permittivity was typically 2% from the measured one, and at worst 35% too low."}, "notes": ["The indices and the reflectance, at normal incidence, hold well below the gap and above the vibrations, and the polarisability is by Clausius and Mossotti's relation.", "Tensors have x along a and y in the plane of a and b, and a Born tensor is that of the atom at its site's listed position, with a row for each direction of the field. An element's sites are numbered in the structure's order.", "The structure's stability wasn't tested in HSE06.", "The remaining notes are on the crystal's structure and ground state.", "The gap in r²SCAN is typically 20 to 30% too narrow, by our tests."], "caution": "Some of these results are doubtful; see the notes after them.", "values": {"electronic_permittivity": 7.08, "refractive_index": 2.66, "principal_refractive_indices": [2.661, 2.661, 2.661], "birefringence": 0.0, "reflectance_below_the_gap": 0.206, "electronic_polarisability_Å3_per_formula_unit": 37.2, "electronic_permittivity_tensor": [[7.08, 0, 0], [0, 7.08, 0], [0, 0, 7.08]], "born_charges_e": [{"site": "In1", "mean": 2.76, "tensor": [[2.76, -0.27, 0.59], [0.59, 2.76, -0.27], [-0.27, 0.59, 2.76]]}, {"site": "In2", "mean": 2.57, "tensor": [[2.7, 0.21, 0.2], [-0.3, 2.52, 0.76], [0.07, 0.07, 2.49]]}, {"site": "Ge", "mean": -0.43, "tensor": [[-0.43, -0.03, -0.1], [-0.1, -0.43, -0.03], [-0.03, -0.1, -0.43]]}, {"site": "S1", "mean": -2.27, "tensor": [[-2.27, 0.62, 0.62], [0.62, -2.27, 0.62], [0.62, 0.62, -2.27]]}, {"site": "S2", "mean": -2.59, "tensor": [[-2.56, 0.65, -0.43], [0.75, -2.34, 0.26], [-0.39, -0.05, -2.87]]}]}, "structure": {"cell": {"a": 12.304}, "sites": [["In", "8c", 0.2237, 0.2237, 0.2237], ["In", "24d", 0.0355, 0.5603, 0.7256], ["Ge", "8c", 0.1009, 0.1009, 0.1009], ["S", "8c", 0.4234, 0.4234, 0.4234], ["S", "24d", 0.0771, 0.7464, 0.1691]], "relaxed_in": "r²SCAN", "starting_structure": "a measured one from the Crystallography Open Database"}, "ground_state": {"method": "r²SCAN", "program": "dft", "energy_above_hull_meV_per_atom": 0, "magnetic_order": "none"}, "notes_on_the_results": {"notes": ["Those differ slightly, which adds to the error of any difference between the runs, and can by itself fail a check.", "The field's k-mesh was a little too coarse. So HSE06's response is corrected by two thirds of the change that r²SCAN shows from that mesh to a converged one, since HSE06's electronic permittivity changed by about that share in our tests. Uncorrected, the mean electronic permittivity is 6.89."]}, "run_times": {"this_property": ["HSE06 single point (72 atoms, 4 k-points): 65 s on 16 vCPUs (AMD EPYC).", "HSE06 DFPT permittivity and Born charges with their ground state (72 atoms, 4 k-points): 85 min on 32 vCPUs (AMD EPYC).", "r²SCAN DFPT permittivity and Born charges with their ground state (72 atoms, 4 k-points): 6.8 min on 16 vCPUs (AMD EPYC).", "r²SCAN DFPT permittivity and Born charges with their ground state (72 atoms, 3×3×3 k-mesh, further k-points of its own for the field's response): 3.1 min on 16 vCPUs (AMD EPYC).", "Together these used 48 vCPU-hours."]}}